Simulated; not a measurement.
{"formula": "La6CoNiAg2", "space_group": "R-3", "property": "electric field gradients and quadrupole couplings", "method": {"name": "r²SCAN", "program": "our DFT code", "known_error": "In our tests on 74 crystals, 83 quadrupole couplings of various elements lay typically 10% from the measured ones, and within 25% four times in five, though small ones can be far off."}, "notes": ["The gradients are for atoms at rest. Vzz is the tensor's principal value of largest size. A coupling is the size of eQVzz/h, for the isotope's tabulated quadrupole moment Q (Stone, IAEA, INDC(NDS)-0833, 2021).", "The gradient at Ni is less sure than the known error says. In our repeats of gradients over 0.3 × 10²¹ V/m² that passed our other checks, our DFT code's and VASP's sizes differed by over a quarter at 17 of 48 sites of Ni and 12 of 44 of Ir, against 4% of all others.", "The remaining notes are on the crystal's structure and ground state.", "r²SCAN puts the magnetic metals Cr, Fe and Co too low in energy beside many of their compounds, so one that has been made can seem unstable, most of all where that element is among its competing phases."], "caution": "Some of these results are doubtful; see the notes after them.", "values": {"sites": {"La": {"Vzz_1e21_V_per_m2": 7.79, "asymmetry": 0.86, "isotope": "139La", "quadrupole_coupling_size_MHz": 38.8, "highest_NQR_line_MHz": 7.65}, "Co": {"Vzz_1e21_V_per_m2": 0.47, "asymmetry": 0.0, "Vzz_axis": "along c", "isotope": "59Co", "quadrupole_coupling_size_MHz": 4.73, "highest_NQR_line_MHz": 1.01}, "Ni": {"Vzz_1e21_V_per_m2": 0.36, "asymmetry": 0.0, "isotope": "61Ni", "quadrupole_coupling_size_MHz": 1.4, "highest_NQR_line_MHz": 0.699}, "Ag": {"Vzz_1e21_V_per_m2": -6.5, "asymmetry": 0.0}}}, "structure": {"cell": {"a": 7.684, "c": 17.44}, "sites": [["La", "18f", 0.0064, 0.407, 0.7496], ["Co", "3a", 0, 0, 0], ["Ni", "3b", 0, 0, 0.5], ["Ag", "6c", 0, 0, 0.2507]], "relaxed_in": "r²SCAN", "starting_structure": "a calculated one from the Alexandria database"}, "ground_state": {"method": "r²SCAN", "program": "our DFT code", "energy_above_hull_meV_per_atom": 86, "magnetic_order": "none"}, "notes_on_the_results": {"notes": ["By Löwdin's projections, Co's d orbitals hold 7.99 electrons, and dxy + dx²−y² − (dxz + dyz)/2 − dz² is −0.04, with z along the axis of Vzz. These counts move charge from anions to cations, so they compare only between sites with like neighbours, and to about 0.03 electron. A positive imbalance makes Vzz more positive, but uneven p orbitals, which aren't counted, often outweigh it.", "At La, Ni and Ag, a coarser mesh of k-points may change the gradient by up to a quarter, or by 0.04 × 10²¹ V/m² where it is small.", "Where the asymmetry is near 1, Vzz's sign and axis say little."]}, "run_times": {"this_property": ["Our DFT code, r²SCAN single point with electric field gradients, 2 runs (10 atoms): 24 s (11×11×11 k-mesh) and 29 s (676 k-points) on 16 vCPUs (AMD EPYC).", "Our DFT code, r²SCAN single point (10 atoms, 324 k-points): 12 s on 16 vCPUs (AMD EPYC).", "Together these used 17 vCPU-minutes."]}}